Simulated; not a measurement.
{"formula": "BaSi6N8", "space_group": "Imm2", "property": "point defect", "of": {"defect": "S on N's site", "site": ["N", "4c", 0.2154, 0, 0.5445]}, "method": {"name": "HSE06 supercell at one k-point, with the atoms held where r²SCAN left them after a search in PBEsol, and corrected for its size", "program": "VASP 6.6.1, with our DFT code for the band gap and the permittivities, and pydefect 0.10.1 for the correction", "known_error": "Twenty donors' levels were 0.13 eV from measured ones on average, but the eight deeper than 0.1 eV were 0.3 off and the worst 1.2."}, "notes": ["Only the nearest neighbours are listed, so longer bonds may be left out.", "The remaining notes are on the crystal's structure and ground state.", "The gap in r²SCAN is typically 20 to 30% too narrow, by our tests."], "caution": "Some of these results are doubtful; see the notes after them.", "values": {"host_band_gap_eV": 4.52, "stable_charges": null, "transition_levels": [{"charges": "+1/-1", "above_valence_band_eV": null, "below_conduction_band_eV": null}]}, "structure": {"cell": {"a": 7.938, "b": 9.356, "c": 4.841}, "sites": [["Ba", "2a", 0, 0, 0], ["Si", "4d", 0, 0.3715, 0.4835], ["Si", "8e", 0.2011, 0.3392, 0.9884], ["N", "4c", 0.2154, 0, 0.5445], ["N", "4d", 0, 0.3176, 0.1386], ["N", "8e", 0.1794, 0.2982, 0.6371]], "relaxed_in": "r²SCAN", "starting_structure": "a calculated one from the Materials Project"}, "ground_state": {"method": "r²SCAN", "program": "our DFT code", "energy_above_hull_meV_per_atom": 0, "magnetic_order": "none"}, "notes_on_the_results": {"notes": ["Charges from +1 to −1 were calculated, in a supercell of 90 atoms whose images lie 9.7 Å apart. There, at one mean-value k-point, away from Γ, VASP relaxed ten defect structures with PBEsol, and then, with r²SCAN, the best at each charge that the defect held. A relaxation stops, often at its first step in the second functional, once it is predicted to gain under 4 meV more in the first or 8 meV in the second, and that gain is counted. One that runs out of steps may have up to 50 meV left. The size correction (after Kumagai and Oba) uses a static permittivity of 10.2 to 11.1 by axis. Of three sites it is on the one that is lowest at a charge of +1, by 1.71 and 1.77 eV in PBEsol. Its other charges were started only there, and on another site its levels may differ.", "VASP then ran HSE06 on two of the defect's structures and on the perfect cell, with the atoms held. Those are the states that were stable in r²SCAN or might become so, and the hybrid hasn't tested any other charge. The valence-band top is the perfect cell's highest level, moved by r²SCAN's step from its k-point to the true top, and the gap of 4.5 eV is HSE06's by our DFT code.", "The study in r²SCAN has these doubts. At a charge of −1, but for the move of the conduction-band bottom to HSE06's, electrons are bound hardly more deeply than in the perfect crystal, if at all, and may lie on the host. So that charge isn't counted. Whether a charge more negative than 0 is stable isn't known, since that turns on an energy that this method can't give. The hybrid ran only on its structures, so a level beside a charge of −1 isn't settled here either.", "As the Fermi level rises through the gap, the defect's charge seems to go from +1 to −1. (+1/−1) isn't settled: at a charge of 0, the search for a trapped electron found only one that has at most a quarter of its orbital on any one atom, and whose depth this method can't give. Whatever that state's energy, the charges +1 and −1 cross 4.14 eV above the valence-band top and 0.38 eV below the conduction-band bottom, so the donor level is at least that deep. The charge of −1 may not be stable at all, since the state at a charge of 0 may lie lower.", "Counting from the valence-band top, the study from r²SCAN's energies, in the same gap, has (+1/−1) unsettled at 4.17 eV. Not all of that study's levels are settled.", "At a charge of +1, it has 2 Si at 2.10 Å, where N had 2 Si at 1.67 Å, and lies 0.4 Å off the site. At a charge of −1, it has 2 Si at 2.08 Å, where N had 2 Si at 1.67 Å, and lies 0.5 Å off the site.", "At a charge of −1 the extra electrons spread widely from each of the search's usual starting structures that settled in PBEsol, whose conduction band lies too low. So three distorted starting structures were relaxed again at a k-point where that band lies 0.23 eV higher. The lowest structure that kept those electrons localised was relaxed in r²SCAN at the usual k-point, and kept them there too.", "HSE06 often makes so wide a gap too narrow, by a few tenths of an eV or, in the widest, by over 2 eV, so levels may lie further from one edge or both than is given, and one just inside the true gap may be missed."]}, "run_times": {"this_property": ["Our DFT code, r²SCAN single point (15 atoms, 45 k-points): 5 s on 4 vCPUs (AMD EPYC).", "Our DFT code, HSE06 single point with band energies (15 atoms, 32 k-points, bands at 2 k-points): 37 s on 16 vCPUs (AMD EPYC).", "Our DFT code, r²SCAN single point with band energies (15 atoms, 135 k-points, bands at 4 k-points): 9 s on 4 vCPUs (AMD EPYC).", "Our DFT code, r²SCAN DFPT Γ-point phonons, permittivity and Born charges with their ground state (15 atoms, 45 k-points, further k-points of its own for the field's response): 22 s on 16 vCPUs (AMD EPYC).", "pydefect, finite-size charge corrections, 21 runs: 2 to 6 s each on 4 vCPUs, summing to 65 s.", "Its runs, timed or not, include those on the perfect crystal, and the semilocal search for the defect's structures."]}}